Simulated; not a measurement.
{"formula": "Na2PaMoO6", "space_group": "C2/m", "property": "refractive index and optical absorption", "method": {"name": "r²SCAN by independent particles, moved to HSE06's gap, without excitons, local fields, phonons or spin–orbit coupling", "program": "dft", "known_error": "We have no test on magnets, and in our tests on 54 other crystals with direct gaps over 1.2 eV, it missed the refractive index measured below the gap by 3% on average."}, "notes": ["Spin–orbit coupling, which is left out, may change the gap and this spectrum.", "The onsets share the error of HSE06's gap. In our one test on a magnet of a 4d or 5d metal HSE06's gap was about 2 eV wider than the measured one, and in 44 magnetic insulators of 3d metals it missed by 0.7 eV on average.", "The remaining notes are on the crystal's structure and ground state.", "Few compounds of Pa have been made, so a missing competing phase is likelier than usual.", "r²SCAN can choose the wrong magnetic order, or give one to a crystal that really has none."], "caution": "Some of these results are doubtful; see the notes after them.", "values": {"refractive_index_at_long_wavelengths": 2.25, "electronic_permittivity": 5.06, "refractive_index_at_589_nm": 2.26, "refractive_index_at_589_nm_by_polarisation": {"at 58° from a": 2.06, "at 45° from a": 2.3, "at 41° from b": 2.42}, "birefringence_at_long_wavelengths": 0.087, "birefringence_at_589_nm": 0.369, "abbe_number": null, "onset_of_direct_absorption_at_1_per_μm_eV": 1.77, "onset_above_band_gap_eV": 0.07, "onset_of_direct_absorption_at_10_per_μm_eV": 2.67, "direct_absorption_at_589_nm_per_μm": 3.5, "efficiency_of_an_ideal_solar_cell_0.5_μm_thick_by_direct_absorption_percent": 24.9}, "structure": {"cell": {"a": 9.78, "b": 5.793, "c": 5.642, "beta": 125.21}, "sites": [["Na", "4i", 0.2521, 0, 0.7767], ["Pa", "2a", 0, 0, 0], ["Mo", "2d", 0, 0.5, 0.5], ["O", "4i", 0.2742, 0, 0.3772], ["O", "8j", 0.055, 0.257, 0.7965]], "relaxed_in": "r²SCAN", "starting_structure": "a calculated one from the Alexandria database"}, "ground_state": {"method": "r²SCAN", "program": "dft", "energy_above_hull_meV_per_atom": 116, "magnetic_order": "antiferromagnetic"}, "notes_on_the_results": {"notes": ["Every transition is moved up by 1.20 eV, which makes the least direct gap 1.76 eV, as in HSE06. The band gap in HSE06 is 1.69 eV, and without phonons nothing is absorbed between the two.", "The transition across r²SCAN's least direct gap is forbidden or nearly so: its Kane energy 2|p|²/m is under 0.01 eV. No transition at that point up to 3.0 eV higher has a mean Kane energy of 1 eV.", "The polarisations' onsets lie close together: their spread, from where one reaches 1 per μm to where all do, is 0.05 eV.", "Up to 9 eV, the mean ε₂, smoothed by 0.1 eV, has peaks of 1.3 at 1.9 eV, 2.0 at 2.7 eV, 2.4 at 3.6 eV and 6.7 at 5.3 eV.", "Light of 589 nm lies above the direct gap, so the index there is the real part of a complex one, which we haven't tested and which can change fast with the wavelength. The mean index doesn't rise from 656 nm to 486, where it is 2.49 and 2.38, so it has no Abbe number.", "Sunlight (AM1.5G) offers 22.7 mA/cm² above the band gap of 1.69 eV, of which a film 500 nm thick on a mirror, with no reflection at its front, absorbs 19.5 by direct transitions. With only the radiative loss of a perfect absorber with that gap, a film's efficiency would be 24.9%. That is as uncertain as the absorption near the edge.", "The shift exceeds the gap that it corrects, so the strength of the absorption near the edge is uncertain. Where that absorption is strong, the index is uncertain too, even at long wavelengths. In a magnet one shift for all transitions is crude, and those within an ion's own shell, which colour many such crystals, are missing. Its magnetic order, with its orbitals, has less symmetry than the given structure, and so adds to any difference between polarisations. Domains, or warmth, would average that part out. With Pa, spin–orbit coupling could lower the edge by anything from almost nothing to about 1.2 eV, and no value from this spectrum is corrected for that. If p, d or f levels of Pa form a band edge, spin–orbit coupling mixes them, which can brighten a weak or forbidden transition, though not one that parity forbids. r²SCAN misplaces the f levels of Pa, so the transitions from or to them are unreliable.", "HSE06 can hold up moments and open a false gap in a compound of a 4d or 5d metal that is really a metal, as many ruthenates and molybdates are.", "The remaining notes are on the crystal's structure and ground state.", "Without a U, the gap in r²SCAN of a compound with moments on an open d shell can be several times too narrow."]}, "run_times": {"this_property": ["HSE06 single point with band energies (20 atoms, 36 k-points, bands at 8 k-points, spin-polarised): 5.6 min on 16 vCPUs (Intel Xeon).", "r²SCAN single point with independent-particle optics, 2 runs (20 atoms, 360 k-points, spin-polarised): 1.8 min (1 k-point for the optics, 60 empty bands) and 45 min (92 empty bands, k·p interpolation between the k-points) on 16 vCPUs.", "Together these used 14 vCPU-hours."]}}